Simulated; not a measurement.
{"formula": "CaAsSe3", "space_group": "P1", "property": "band gap under pressure", "method": {"name": "r²SCAN+rVV10, from cells of slightly less and more volume with the shape and atoms relaxed, at 0 K", "program": "dft", "known_error": "In our tests of r²SCAN on nine mostly stiff crystals without moments, the gap's dE/d ln V was on average 1.0 eV from the measured one and its dE/dP 7 meV per GPa, though a soft crystal's error per GPa can be many times that."}, "notes": ["The remaining notes are on the crystal's structure and ground state.", "The gap in r²SCAN+rVV10 is typically 20 to 30% too narrow, by our tests."], "values": {"gap_slope_with_pressure_meV_per_GPa": -110, "gap_slope_with_log_volume_eV": 2.6, "least_direct_gap_slope_with_log_volume_eV": 2.08, "hydrostatic_bulk_modulus_GPa": 23.6}, "structure": {"cell": {"a": 5.851, "b": 5.846, "c": 8.294, "alpha": 104.53, "beta": 100.52, "gamma": 99.74}, "sites": [["Ca", "1a", 0, 0, 0], ["Ca", "1a", 0.492, 0.8802, 0.5291], ["As", "1a", 0.4152, 0.4312, 0.9728], ["As", "1a", 0.9693, 0.3947, 0.5522], ["Se", "1a", 0.0335, 0.0254, 0.6094], ["Se", "1a", 0.1648, 0.419, 0.3241], ["Se", "1a", 0.2906, 0.6885, 0.7977], ["Se", "1a", 0.4475, 0.0943, 0.2579], ["Se", "1a", 0.6892, 0.764, 0.1943], ["Se", "1a", 0.7126, 0.2936, 0.8449]], "relaxed_in": "r²SCAN+rVV10", "starting_structure": "a calculated one from the Open Quantum Materials Database"}, "ground_state": {"method": "r²SCAN+rVV10", "program": "dft", "energy_above_hull_meV_per_atom": 107, "band_gap_eV": 1.27, "magnetic_order": "none"}, "notes_on_the_results": {"notes": ["With 2% less and more volume (steps of 0.02 in ln V), and the shape and atoms relaxed, the pressure changes by +0.46 and −0.48 GPa, which is a bulk modulus of 23.6 GPa. Each 1% of volume changes a by 0.19%, b by 0.60% and c by 0.06%, and the angles too.", "The r²SCAN+rVV10 gap changes by −52 meV when squeezed and by +52 meV when stretched, so dE/d ln V is 2.60 eV and dE/dP is −109.9 meV per GPa.", "The least direct gap changes by −40 meV when squeezed and by +44 meV when stretched, so its dE/d ln V is 2.08 eV and its dE/dP is −88.2 meV per GPa.", "The remaining notes are on the crystal's structure and ground state.", "Another structure of this formula, one built by analogy with a form of CaPSe₃, in space group P2_1/c, lies 37 meV per atom below the crystal."]}, "run_times": {"this_property": ["r²SCAN+rVV10 relaxation in a fixed cell, 11 runs (10 atoms, 160 k-points): from 31 s (4 steps) to 70 s (7 steps) on 16 vCPUs, summing to 8.8 min.", "r²SCAN+rVV10 single point with band energies, 3 runs (10 atoms, 45 k-points, bands at 71 k-points): 12 to 15 s each on 16 vCPUs (AMD EPYC), summing to 41 s.", "Together these used 2.5 vCPU-hours."]}}